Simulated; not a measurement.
{"series": "recombinative desorption, as the reaction changes (crystal: Si; face: (001)-2×1; cover of the other sites: H; site: the two atoms of one dimer; strain: strained by −3.0% in its plane)", "what_changes": "the reaction", "about": "These values are gathered from the members' own records, and the series may have further members that aren't given here. A pair of members is compared in the methods that have both. The methods disagree on it if two put it in opposite orders, each by more than any stated margin, and it's otherwise too close to tell if one is within that margin. Signs are counted likewise. A percentage is null where the mean size is within the margin. Agreement between methods doesn't show that they're right.", "quantities": [{"quantity": "the barrier from the lowest earlier minimum on the surface to the saddle, in eV", "methods_and_checks": ["Plane-wave PAW DFT on slabs in the DFT code, with no zero-point terms. A learned potential proposed the structures, r²SCAN+rVV10 converged them, and any other method is a single point on those. This sort of step missed our check against measurements. Against 6 measured barriers to the desorption of H₂ from Si, Ge and diamond, and of HCl and HBr from Ge, with zero-point terms added and the lowest of our mechanisms for each, r²SCAN+rVV10 was off by 0.33 eV on average (15% of their mean size), and too high in 4. On the same structures the error was 0.34 eV (15%) in HSE06-D3(BJ), 0.43 eV (19%) in rev-vdW-DF2, 0.49 eV (21%) in RPBE. Of 8 differences over 0.3 eV between those cases, r²SCAN+rVV10 had the right sign in 8, and was off by 0.63 eV (39%) on average. Most of the references rest on desorption peaks with an assumed prefactor, and are uncertain by about 15%. The largest misses, on diamond, are each for one mechanism. RPBE has no dispersion term, so can put a state that dispersion binds, as it does a large adsorbed molecule, far too high. The methods' agreement is therefore also counted without it. A value “on a cluster” is a hybrid's on the slab, corrected to the named method on a cluster that is cut from it, and so isn't independent of that hybrid's."], "members": [{"member": "Cl* + H* → HCl(g), at the two atoms of one dimer (Si–Cl and Si–H)", "note": "Its own record lists a doubt. Its saddle is very loose, or another motion's.", "r²SCAN+rVV10": 2.78, "CCSD(T) on a cluster": 2.79, "HSE06-D3(BJ)": 2.7, "rev-vdW-DF2": 2.52, "RPBE": 2.48, "ωB97M-V": 2.8}, {"member": "H* + H* → H₂(g), at the two atoms of one dimer (Si–H and Si–H)", "r²SCAN+rVV10": 2.68, "CCSD(T) on a cluster": 2.94, "HSE06-D3(BJ)": 2.65, "rev-vdW-DF2": 2.52, "RPBE": 2.53, "ωB97M-V": 2.92}], "agreement": {"margin": 0.03, "all methods but CCSD(T) on a cluster and RPBE": {"on_each_member's_sign": {"agree": 2, "disagree": 0}, "on_each_pair's_order": {"agree": 0, "disagree": 1}}, "all methods": {"on_each_member's_sign": {"agree": 2, "disagree": 0}, "on_each_pair's_order": {"agree": 0, "disagree": 1}}, "HSE06-D3(BJ) against r²SCAN+rVV10": {"on_each_member's_sign": {"agree": 2, "disagree": 0}, "on_each_pair's_order": {"agree": 1, "disagree": 0}, "mean_difference": -0.055, "mean_absolute_difference_as_percent_of_the_mean_size": 2.0, "mean_absolute_difference_in_changes_between_members_as_percent_of_their_mean_size": 50.0}, "rev-vdW-DF2 against r²SCAN+rVV10": {"on_each_member's_sign": {"agree": 2, "disagree": 0}, "on_each_pair's_order": {"agree": 0, "disagree": 0, "too_close_to_tell": 1}, "mean_difference": -0.21, "mean_absolute_difference_as_percent_of_the_mean_size": 7.7, "mean_absolute_difference_in_changes_between_members_as_percent_of_their_mean_size": 100.0}, "ωB97M-V against r²SCAN+rVV10": {"on_each_member's_sign": {"agree": 2, "disagree": 0}, "on_each_pair's_order": {"agree": 0, "disagree": 1}, "mean_difference": 0.13, "mean_absolute_difference_as_percent_of_the_mean_size": 4.8, "mean_absolute_difference_in_changes_between_members_as_percent_of_their_mean_size": 220.0}, "CCSD(T) on a cluster against r²SCAN+rVV10": {"on_each_member's_sign": {"agree": 2, "disagree": 0}, "on_each_pair's_order": {"agree": 0, "disagree": 1}, "mean_difference": 0.135, "mean_absolute_difference_as_percent_of_the_mean_size": 4.9, "mean_absolute_difference_in_changes_between_members_as_percent_of_their_mean_size": 250.0}, "RPBE against r²SCAN+rVV10": {"on_each_member's_sign": {"agree": 2, "disagree": 0}, "on_each_pair's_order": {"agree": 0, "disagree": 1}, "mean_difference": -0.225, "mean_absolute_difference_as_percent_of_the_mean_size": 8.2, "mean_absolute_difference_in_changes_between_members_as_percent_of_their_mean_size": 150.0}}}, {"quantity": "the largest rise on the whole way from the reactants to the products, any desorption included, in eV", "methods_and_checks": ["Plane-wave PAW DFT on slabs in the DFT code, with no zero-point terms. A learned potential proposed the structures, r²SCAN+rVV10 converged them, and any other method is a single point on those. This sort of step missed our check against measurements. Against 6 measured barriers to the desorption of H₂ from Si, Ge and diamond, and of HCl and HBr from Ge, with zero-point terms added and the lowest of our mechanisms for each, r²SCAN+rVV10 was off by 0.33 eV on average (15% of their mean size), and too high in 4. On the same structures the error was 0.34 eV (15%) in HSE06-D3(BJ), 0.43 eV (19%) in rev-vdW-DF2, 0.49 eV (21%) in RPBE. Of 8 differences over 0.3 eV between those cases, r²SCAN+rVV10 had the right sign in 8, and was off by 0.63 eV (39%) on average. Most of the references rest on desorption peaks with an assumed prefactor, and are uncertain by about 15%. The largest misses, on diamond, are each for one mechanism. RPBE has no dispersion term, so can put a state that dispersion binds, as it does a large adsorbed molecule, far too high. The methods' agreement is therefore also counted without it. A value “on a cluster” is a hybrid's on the slab, corrected to the named method on a cluster that is cut from it, and so isn't independent of that hybrid's."], "members": [{"member": "Cl* + H* → HCl(g), at the two atoms of one dimer (Si–Cl and Si–H)", "note": "Its own record lists a doubt.", "r²SCAN+rVV10": 3.05, "CCSD(T) on a cluster": 3.05, "HSE06-D3(BJ)": 3.02, "rev-vdW-DF2": 2.79, "RPBE": 2.49, "ωB97M-V": 3.14}, {"member": "H* + H* → H₂(g), at the two atoms of one dimer (Si–H and Si–H)", "r²SCAN+rVV10": 2.68, "CCSD(T) on a cluster": 2.94, "HSE06-D3(BJ)": 2.65, "rev-vdW-DF2": 2.52, "RPBE": 2.53, "ωB97M-V": 2.92}], "agreement": {"margin": 0.03, "all methods but CCSD(T) on a cluster and RPBE": {"on_each_member's_sign": {"agree": 2, "disagree": 0}, "on_each_pair's_order": {"agree": 1, "disagree": 0}}, "all methods": {"on_each_member's_sign": {"agree": 2, "disagree": 0}, "on_each_pair's_order": {"agree": 0, "disagree": 1}}, "HSE06-D3(BJ) against r²SCAN+rVV10": {"on_each_member's_sign": {"agree": 2, "disagree": 0}, "on_each_pair's_order": {"agree": 1, "disagree": 0}, "mean_difference": -0.03, "mean_absolute_difference_as_percent_of_the_mean_size": 1.0, "mean_absolute_difference_in_changes_between_members_as_percent_of_their_mean_size": 0.0}, "rev-vdW-DF2 against r²SCAN+rVV10": {"on_each_member's_sign": {"agree": 2, "disagree": 0}, "on_each_pair's_order": {"agree": 1, "disagree": 0}, "mean_difference": -0.21, "mean_absolute_difference_as_percent_of_the_mean_size": 7.3, "mean_absolute_difference_in_changes_between_members_as_percent_of_their_mean_size": 27.0}, "ωB97M-V against r²SCAN+rVV10": {"on_each_member's_sign": {"agree": 2, "disagree": 0}, "on_each_pair's_order": {"agree": 1, "disagree": 0}, "mean_difference": 0.165, "mean_absolute_difference_as_percent_of_the_mean_size": 5.8, "mean_absolute_difference_in_changes_between_members_as_percent_of_their_mean_size": 40.5}, "CCSD(T) on a cluster against r²SCAN+rVV10": {"on_each_member's_sign": {"agree": 2, "disagree": 0}, "on_each_pair's_order": {"agree": 1, "disagree": 0}, "mean_difference": 0.13, "mean_absolute_difference_as_percent_of_the_mean_size": 4.5, "mean_absolute_difference_in_changes_between_members_as_percent_of_their_mean_size": 70.3}, "RPBE against r²SCAN+rVV10": {"on_each_member's_sign": {"agree": 2, "disagree": 0}, "on_each_pair's_order": {"agree": 0, "disagree": 1}, "mean_difference": -0.355, "mean_absolute_difference_as_percent_of_the_mean_size": 12.4, "mean_absolute_difference_in_changes_between_members_as_percent_of_their_mean_size": 110.8}}}, {"quantity": "the reaction energy, in eV", "methods_and_checks": ["Plane-wave PAW DFT on slabs in the DFT code, with no zero-point terms. A learned potential proposed the structures, r²SCAN+rVV10 converged them, and any other method is a single point on those. This sort of step missed our check against measurements. Against 6 measured barriers to the desorption of H₂ from Si, Ge and diamond, and of HCl and HBr from Ge, with zero-point terms added and the lowest of our mechanisms for each, r²SCAN+rVV10 was off by 0.33 eV on average (15% of their mean size), and too high in 4. On the same structures the error was 0.34 eV (15%) in HSE06-D3(BJ), 0.43 eV (19%) in rev-vdW-DF2, 0.49 eV (21%) in RPBE. Of 8 differences over 0.3 eV between those cases, r²SCAN+rVV10 had the right sign in 8, and was off by 0.63 eV (39%) on average. Most of the references rest on desorption peaks with an assumed prefactor, and are uncertain by about 15%. The largest misses, on diamond, are each for one mechanism. RPBE has no dispersion term, so can put a state that dispersion binds, as it does a large adsorbed molecule, far too high. The methods' agreement is therefore also counted without it. A value “on a cluster” is a hybrid's on the slab, corrected to the named method on a cluster that is cut from it, and so isn't independent of that hybrid's."], "members": [{"member": "Cl* + H* → HCl(g), at the two atoms of one dimer (Si–Cl and Si–H)", "note": "Its own record lists a doubt.", "r²SCAN+rVV10": 3.05, "CCSD(T) on a cluster": 3.05, "HSE06-D3(BJ)": 3.02, "rev-vdW-DF2": 2.79, "RPBE": 2.44, "ωB97M-V": 3.14}, {"member": "H* + H* → H₂(g), at the two atoms of one dimer (Si–H and Si–H)", "r²SCAN+rVV10": 2.2, "CCSD(T) on a cluster": 2.27, "HSE06-D3(BJ)": 2.19, "rev-vdW-DF2": 1.94, "RPBE": 1.79, "ωB97M-V": 2.34}], "agreement": {"margin": 0.03, "all methods but CCSD(T) on a cluster and RPBE": {"on_each_member's_sign": {"agree": 2, "disagree": 0}, "on_each_pair's_order": {"agree": 1, "disagree": 0}}, "all methods": {"on_each_member's_sign": {"agree": 2, "disagree": 0}, "on_each_pair's_order": {"agree": 1, "disagree": 0}}, "HSE06-D3(BJ) against r²SCAN+rVV10": {"on_each_member's_sign": {"agree": 2, "disagree": 0}, "on_each_pair's_order": {"agree": 1, "disagree": 0}, "mean_difference": -0.02, "mean_absolute_difference_as_percent_of_the_mean_size": 0.8, "mean_absolute_difference_in_changes_between_members_as_percent_of_their_mean_size": 2.4}, "rev-vdW-DF2 against r²SCAN+rVV10": {"on_each_member's_sign": {"agree": 2, "disagree": 0}, "on_each_pair's_order": {"agree": 1, "disagree": 0}, "mean_difference": -0.26, "mean_absolute_difference_as_percent_of_the_mean_size": 9.9, "mean_absolute_difference_in_changes_between_members_as_percent_of_their_mean_size": 0.0}, "ωB97M-V against r²SCAN+rVV10": {"on_each_member's_sign": {"agree": 2, "disagree": 0}, "on_each_pair's_order": {"agree": 1, "disagree": 0}, "mean_difference": 0.115, "mean_absolute_difference_as_percent_of_the_mean_size": 4.4, "mean_absolute_difference_in_changes_between_members_as_percent_of_their_mean_size": 5.9}, "CCSD(T) on a cluster against r²SCAN+rVV10": {"on_each_member's_sign": {"agree": 2, "disagree": 0}, "on_each_pair's_order": {"agree": 1, "disagree": 0}, "mean_difference": 0.035, "mean_absolute_difference_as_percent_of_the_mean_size": 1.3, "mean_absolute_difference_in_changes_between_members_as_percent_of_their_mean_size": 8.2}, "RPBE against r²SCAN+rVV10": {"on_each_member's_sign": {"agree": 2, "disagree": 0}, "on_each_pair's_order": {"agree": 1, "disagree": 0}, "mean_difference": -0.51, "mean_absolute_difference_as_percent_of_the_mean_size": 19.4, "mean_absolute_difference_in_changes_between_members_as_percent_of_their_mean_size": 23.5}}}]}